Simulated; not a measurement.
{"material": "amorphous Si₀.₈Zn₀.₂O₁.₈ on 4H-SiC", "family": "amorphous insulators on GaN and silicon carbide", "design": {"channel": "4H-SiC", "host": "Si", "guest": "Zn", "share": 0.2, "nitrogen": 0}, "what": "one cell of amorphous Si₀.₈Zn₀.₂O₁.₈", "formula": "Zn8O72Si32", "method": "Quenched from the melt with the learned potential PET-MAD, which also gave the vibrations, and relaxed with its cell in r²SCAN (our DFT code). The gap with vibrations is from one snapshot, so its difference from the gap at rest is noisy. A gap is at Γ. It passes over one filled level for every 20 anions, and up to as many empty ones that are spread over fewer than ten atoms. The optical permittivity is from r²SCAN in VASP.", "check_against_measurements": {"summary": "Barriers for holes were compared with 18 photoemission values from three groups, mostly of simple oxides on GaN. A change of insulator within one group's values was 0.63 eV off, against 1.03 eV for predicting no change, but among the metal oxides alone it was hardly better than predicting no change. Barriers for electrons failed the same check (1.6 eV off, no better than no change), and oxynitrides, the interface's own dipole and the other properties are unchecked.", "properties": {"barrier for holes": {"bar": "missed, with an error in a change of 0.63 eV, where 0.5 was allowed and predicting no change gives 1.03", "least_change_taken_as_resolved": "0.65 eV"}}, "failed": {"barrier for electrons": "an error in a change of 1.63 eV, against a bar of 0.50 and 1.60 for predicting no change"}}, "known_limit": "Against 12 measured cases on GaN and SiC, ten of this method's conduction edges were within about 0.8 eV, as often high as low. MgO's was about 3 eV too low, and that of an oxide of Al and Ti 1.5 eV too high. So a change in the barrier for electrons between insulators was no better than predicting none.", "caveats": ["By our own rule, a cell is partly crystallised if its cations' strongest Bragg peak is over half a perfect crystal's. Glassy ones have 0.15 to 0.4 of it, and some lie between.", "The hybrid's gaps of these glasses can miss those of real films by about 2 eV either way. Silica's is 9.9 eV against a measured 8.9 (Afanas'ev and Stesmans, 2000), and MgO's barriers on GaN are 2.3 eV for holes and 0.1 for electrons, against a measured 1.2 and 2.8 (Supardan and colleagues, 2019)."], "quench_ps": 14.1, "partly_crystallised": false, "density_g_cm3": 2.69, "optical_permittivity_zz": 2.312, "gap_ev": {"r2scan": 4.638, "hse06": 5.913, "dielectric_dependent_pbe0": 8.585, "dielectric_dependent_pbe0_with_vibrations": 8.461}, "cations": {"Si": {"anions_around": 4.0, "median_bond_angstrom": 1.619}, "Zn": {"anions_around": 4.125, "median_bond_angstrom": 1.981}}, "largest_force_left_ev_angstrom": 0.05, "structure_from_learned_potential": {"lattice_angstrom": [[11.676, 0.0, 0.0], [0.0, 11.676, 0.0], [0.0, 0.0, 11.676]], "sites_fractional": [["Si", 0.2013, 0.1732, 0.2741], ["O", 0.2281, 0.8436, 0.6401], ["Zn", 0.8973, 0.4522, 0.0935], ["O", 0.882, 0.9714, 0.4226], ["Zn", 0.9378, 0.2633, 0.9332], ["Si", 0.5594, 0.7262, 0.6122], ["Si", 0.4144, 0.6041, 0.0498], ["O", 0.9105, 0.2798, 0.0999], ["O", 0.5005, 0.0456, 0.7158], ["O", 0.9202, 0.5231, 0.321], ["O", 0.6321, 0.2342, 0.6923], ["Si", 0.4558, 0.2297, 0.2104], ["Zn", 0.2524, 0.8359, 0.9752], ["O", 0.7247, 0.5996, 0.397], ["O", 0.0088, 0.6554, 0.8597], ["O", 0.1345, 0.2629, 0.9528], ["O", 0.4408, 0.7874, 0.6486], ["Zn", 0.1197, 0.3681, 0.0641], ["O", 0.1741, 0.0394, 0.2758], ["Si", 0.3241, 0.7829, 0.7212], ["O", 0.955, 0.0953, 0.8911], ["O", 0.4188, 0.2399, 0.6251], ["Si", 0.0404, 0.7661, 0.345], ["Si", 0.4229, 0.4729, 0.2581], ["O", 0.6282, 0.4259, 0.8186], ["O", 0.8448, 0.8118, 0.8243], ["O", 0.5082, 0.1577, 0.106], ["O", 0.1794, 0.0572, 0.8884], ["O", 0.2333, 0.8871, 0.1198], ["O", 0.0916, 0.231, 0.2075], ["Si", 0.818, 0.9991, 0.3019], ["Si", 0.3128, 0.3163, 0.6715], ["O", 0.3534, 0.1965, 0.94], ["O", 0.7017, 0.004, 0.817], ["O", 0.6937, 0.0546, 0.3301], ["Si", 0.8923, 0.4937, 0.6252], ["Si", 0.9338, 0.0368, 0.5348], ["O", 0.792, 0.8887, 0.223], ["Zn", 0.8267, 0.1055, 0.7837], ["O", 0.0025, 0.4814, 0.7086], ["O", 0.5754, 0.2312, 0.907], ["O", 0.3828, 0.7365, 0.0419], ["Si", 0.2267, 0.1883, 0.8823], ["Si", 0.8598, 0.2768, 0.4564], ["O", 0.9083, 0.5969, 0.5348], ["O", 0.7438, 0.4661, 0.0666], ["Si", 0.2325, 0.3695, 0.4264], ["Si", 0.2998, 0.5308, 0.8183], ["Si", 0.6971, 0.7996, 0.1737], ["Zn", 0.7124, 0.809, 0.9189], ["O", 0.0992, 0.794, 0.4662], ["Si", 0.0554, 0.0128, 0.9368], ["O", 0.572, 0.1072, 0.5174], ["O", 0.6142, 0.7551, 0.2768], ["Si", 0.5983, 0.6487, 0.3669], ["Si", 0.5294, 0.1574, 0.6382], ["Si", 0.9492, 0.2202, 0.2174], ["O", 0.0507, 0.8769, 0.8948], ["Si", 0.5671, 0.9775, 0.817], ["O", 0.4728, 0.3642, 0.1881], ["O", 0.795, 0.2615, 0.8373], ["O", 0.935, 0.1731, 0.5103], ["O", 0.5652, 0.8402, 0.8379], ["O", 0.5266, 0.5464, 0.3085], ["O", 0.3529, 0.5462, 0.1622], ["O", 0.0134, 0.7985, 0.6812], ["O", 0.3287, 0.8506, 0.8397], ["O", 0.057, 0.477, 0.1585], ["O", 0.6349, 0.8581, 0.0642], ["O", 0.9711, 0.438, 0.9332], ["O", 0.2924, 0.6474, 0.7449], ["O", 0.3191, 0.2017, 0.2081], ["O", 0.2337, 0.2333, 0.7505], ["O", 0.3421, 0.4243, 0.3604], ["Si", 0.0344, 0.5187, 0.8398], ["O", 0.6692, 0.8048, 0.602], ["O", 0.9054, 0.7386, 0.3654], ["Zn", 0.4848, 0.8473, 0.9887], ["Zn", 0.7677, 0.8857, 0.6903], ["O", 0.0544, 0.0126, 0.0763], ["O", 0.3751, 0.5388, 0.9341], ["O", 0.6977, 0.6233, 0.8998], ["O", 0.5228, 0.1992, 0.3265], ["O", 0.0603, 0.9875, 0.5655], ["O", 0.8528, 0.0181, 0.6446], ["O", 0.2129, 0.2345, 0.3971], ["O", 0.8983, 0.0925, 0.2356], ["O", 0.913, 0.2959, 0.3289], ["O", 0.1036, 0.651, 0.2975], ["O", 0.8701, 0.3809, 0.5469], ["Si", 0.0565, 0.5212, 0.2906], ["Si", 0.6719, 0.5507, 0.779], ["O", 0.7551, 0.6865, 0.1106], ["O", 0.123, 0.4414, 0.3818], ["O", 0.5516, 0.5903, 0.0649], ["O", 0.4982, 0.021, 0.9348], ["Si", 0.1021, 0.8561, 0.5891], ["O", 0.2452, 0.3711, 0.5633], ["Si", 0.8597, 0.6153, 0.4063], ["Si", 0.6613, 0.2916, 0.8167], ["Si", 0.687, 0.5843, 0.0388], ["Si", 0.1288, 0.9492, 0.1776], ["O", 0.7882, 0.5291, 0.7084], ["O", 0.7246, 0.2493, 0.437], ["O", 0.5804, 0.6174, 0.7013], ["O", 0.5326, 0.6788, 0.483], ["Si", 0.9795, 0.784, 0.8153], ["O", 0.3539, 0.425, 0.7467], ["O", 0.1706, 0.4984, 0.8596], ["Si", 0.6298, 0.1538, 0.4014], ["Si", 0.4815, 0.1552, 0.9713], ["O", 0.0457, 0.8651, 0.2503]]}, "structure_after_r2scan": {"lattice_angstrom": [[11.652, -0.065, -0.149], [-0.065, 11.822, 0.006], [-0.149, 0.006, 11.534]], "sites_fractional": [["Si", 0.1974, 0.1697, 0.2762], ["O", 0.2289, 0.8463, 0.6426], ["Zn", 0.8981, 0.4442, 0.0982], ["O", 0.8825, 0.9718, 0.4232], ["Zn", 0.9463, 0.2617, 0.9374], ["Si", 0.5599, 0.7239, 0.6124], ["Si", 0.4194, 0.6077, 0.0509], ["O", 0.9036, 0.2767, 0.0982], ["O", 0.4923, 0.0501, 0.7197], ["O", 0.9186, 0.5219, 0.3102], ["O", 0.6271, 0.2358, 0.6971], ["Si", 0.4515, 0.2275, 0.2133], ["Zn", 0.2531, 0.8295, 0.9813], ["O", 0.7228, 0.5933, 0.3909], ["O", 0.0089, 0.6615, 0.859], ["O", 0.1422, 0.2688, 0.958], ["O", 0.4388, 0.7782, 0.648], ["Zn", 0.134, 0.4089, 0.0284], ["O", 0.1758, 0.0355, 0.2808], ["Si", 0.3226, 0.7763, 0.7192], ["O", 0.9607, 0.0982, 0.8885], ["O", 0.4138, 0.2427, 0.627], ["Si", 0.038, 0.7636, 0.3429], ["Si", 0.4179, 0.4686, 0.2546], ["O", 0.6324, 0.4256, 0.8201], ["O", 0.8445, 0.816, 0.8215], ["O", 0.5067, 0.1557, 0.1115], ["O", 0.1833, 0.0616, 0.8956], ["O", 0.2299, 0.8842, 0.1232], ["O", 0.084, 0.2212, 0.2134], ["Si", 0.8115, 0.9998, 0.3035], ["Si", 0.3077, 0.3161, 0.6728], ["O", 0.3608, 0.1992, 0.9353], ["O", 0.7019, 0.0119, 0.8092], ["O", 0.687, 0.05, 0.3363], ["Si", 0.8938, 0.4922, 0.623], ["Si", 0.938, 0.0391, 0.5347], ["O", 0.7871, 0.889, 0.2253], ["Zn", 0.8292, 0.1119, 0.7821], ["O", 0.0083, 0.4878, 0.7066], ["O", 0.5848, 0.2322, 0.9165], ["O", 0.389, 0.7387, 0.0553], ["Si", 0.2289, 0.192, 0.8855], ["Si", 0.8618, 0.2739, 0.4573], ["O", 0.9083, 0.5909, 0.5285], ["O", 0.7451, 0.4647, 0.0685], ["Si", 0.2283, 0.3687, 0.4246], ["Si", 0.2989, 0.5343, 0.816], ["Si", 0.6977, 0.7947, 0.1743], ["Zn", 0.7133, 0.8031, 0.9134], ["O", 0.0972, 0.7945, 0.466], ["Si", 0.0585, 0.0148, 0.9379], ["O", 0.5669, 0.1071, 0.5224], ["O", 0.6121, 0.7509, 0.275], ["Si", 0.5964, 0.6449, 0.3643], ["Si", 0.5231, 0.16, 0.6413], ["Si", 0.9441, 0.2181, 0.2176], ["O", 0.0534, 0.8811, 0.893], ["Si", 0.5683, 0.9829, 0.8171], ["O", 0.4676, 0.3604, 0.188], ["O", 0.8002, 0.2652, 0.8372], ["O", 0.9426, 0.1735, 0.5084], ["O", 0.5672, 0.8468, 0.8334], ["O", 0.5204, 0.5445, 0.3067], ["O", 0.3506, 0.5394, 0.1523], ["O", 0.0124, 0.8012, 0.6788], ["O", 0.3313, 0.8326, 0.8458], ["O", 0.0617, 0.4759, 0.154], ["O", 0.6374, 0.8466, 0.0583], ["O", 0.9748, 0.4433, 0.9321], ["O", 0.2822, 0.6425, 0.7329], ["O", 0.3152, 0.1976, 0.21], ["O", 0.228, 0.2336, 0.7503], ["O", 0.3356, 0.4236, 0.3563], ["Si", 0.0332, 0.5273, 0.8394], ["O", 0.6665, 0.8066, 0.6031], ["O", 0.9029, 0.7339, 0.3605], ["Zn", 0.4849, 0.8434, 0.9813], ["Zn", 0.7647, 0.8962, 0.6859], ["O", 0.0535, 0.0119, 0.0783], ["O", 0.3825, 0.5544, 0.9263], ["O", 0.7037, 0.622, 0.902], ["O", 0.5214, 0.2012, 0.3315], ["O", 0.0642, 0.9889, 0.5661], ["O", 0.857, 0.0231, 0.6443], ["O", 0.2124, 0.2343, 0.3992], ["O", 0.8867, 0.0936, 0.2349], ["O", 0.9069, 0.2962, 0.3274], ["O", 0.102, 0.6504, 0.2976], ["O", 0.8729, 0.3767, 0.5499], ["Si", 0.0566, 0.521, 0.2861], ["Si", 0.6773, 0.5486, 0.7799], ["O", 0.7601, 0.6826, 0.1188], ["O", 0.1182, 0.4405, 0.3814], ["O", 0.556, 0.5897, 0.0669], ["O", 0.5048, 0.023, 0.9379], ["Si", 0.1021, 0.8583, 0.5887], ["O", 0.2422, 0.3743, 0.5633], ["Si", 0.8585, 0.6103, 0.3979], ["Si", 0.6649, 0.2927, 0.8213], ["Si", 0.6916, 0.5829, 0.0428], ["Si", 0.1277, 0.9474, 0.1809], ["O", 0.7928, 0.5274, 0.7088], ["O", 0.7264, 0.2417, 0.4441], ["O", 0.5855, 0.6168, 0.7021], ["O", 0.5345, 0.6744, 0.4821], ["Si", 0.9788, 0.7892, 0.8137], ["O", 0.3464, 0.4236, 0.7528], ["O", 0.1716, 0.5078, 0.8722], ["Si", 0.6273, 0.1504, 0.4064], ["Si", 0.487, 0.1557, 0.9738], ["O", 0.0427, 0.8625, 0.2486]]}, "run_times": ["r²SCAN and HSE06 on the channel's crystal in our DFT code (8 atoms): 8 s on 16 vCPUs (Intel Xeon).", "melt, quench and vibrations of the glass with PET-MAD, 6 runs (112 atoms): 1,899 to 2,480 s each on 4 vCPUs (AMD EPYC).", "r²SCAN relaxation of the glass in our DFT code, 6 runs (112 atoms): 128 to 332 s each on 16 vCPUs (AMD EPYC).", "levels of the glass in our DFT code, once with HSE06 and twice with dielectric-dependent PBE0, 6 runs (112 atoms): 210 to 525 s each on 16 vCPUs (AMD EPYC, Intel Xeon).", "melt and quench of the insulator on the channel with PET-MAD, 10 runs (292 atoms): 626 to 8,616 s each on 16 vCPUs (AMD EPYC, Intel Xeon).", "r²SCAN relaxation of the stack in our DFT code, 10 runs (388 atoms): 151 to 370 s each on 16 vCPUs (AMD EPYC, Intel Xeon)."]}